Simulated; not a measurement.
{"formula": "LiAgSrCl4", "space_group": "Imma", "property": "effective masses", "method": {"name": "r²SCAN+rVV10 without spin–orbit coupling or phonons, as the bare bands' conductivity masses, averaged over each edge's carriers at 300 K", "program": "The DFT code and BoltzTraP2 26.3.1", "known_error": "We have no test on bands as narrow as its holes', whose masses depend strongly on the functional, and whose real carriers often hop as small polarons, while in our tests the electrons' masses of 12 semiconductors were 8% off HSE06's."}, "notes": ["A carrier's mass is the harmonic mean over directions.", "The distance to the next band is the least at one k-point, among the states within 0.1 eV of the edge.", "Coordinates of k are in the reciprocal axes of the conventional cell.", "The remaining notes are on the crystal's structure and ground state.", "r²SCAN+rVV10 puts Cu's and Ag's filled d levels too high, so such a compound's gap is typically 1 to 2 eV too narrow, and can close."], "values": {"electron_mass_mₑ": 0.5, "electron_masses_by_direction_mₑ": {"along b": 0.37, "along c": 0.57, "along a": 0.63}, "electron_density_of_states_mass_mₑ": 0.5, "effective_density_of_conduction_states_at_300_K_per_cm3": 8.8e+18, "conduction_bottom_at": "Γ", "distance_to_the_next_conduction_band_eV": 1.21, "hole_mass_mₑ": 4.1, "hole_masses_by_direction_mₑ": {"along b": 3.2, "along c": 3.5, "along a": 7.3}, "hole_density_of_states_mass_mₑ": 6.2, "effective_density_of_valence_states_at_300_K_per_cm3": 3.9e+20, "valence_top_at": "near k = (0, 0.23, 0)", "distance_to_the_next_valence_band_eV": 0.0}, "structure": {"cell": {"a": 7.547, "b": 8.432, "c": 10.954}, "sites": [["Li", "4c", 0.25, 0.25, 0.25], ["Ag", "4e", 0, 0.25, 0.6693], ["Sr", "4a", 0, 0, 0], ["Cl", "8h", 0, 0.0355, 0.2585], ["Cl", "8i", 0.2534, 0.25, 0.0089]], "relaxed_in": "r²SCAN+rVV10", "starting_structure": "a calculated one from the Alexandria database"}, "ground_state": {"method": "r²SCAN+rVV10", "program": "dft", "energy_above_hull_meV_per_atom": 86, "magnetic_order": "none"}, "run_times": {"this_property": ["r²SCAN+rVV10 single point with band energies, 6 runs (14 atoms, 3×3×3 k-mesh): from 8 s (bands at 33 k-points) to 28 s (bands at 320 k-points) on 16 vCPUs (Intel Xeon), summing to 97 s.", "BoltzTraP2, band interpolation and Boltzmann transport (14 atoms, 6 bands, 518 irreducible k-points): 14 s on 4 vCPUs (AMD EPYC).", "Together these used 27 vCPU-minutes."]}}